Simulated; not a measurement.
{"reaction": "LaCl3(PMe3) → LaCl3 + PMe3", "what": "Loss of PMe3 from trichloro(trimethylphosphine)lanthanum as a neutral molecule, in the gas", "ligands": {"PMe3": "trimethylphosphine"}, "about": "Each species is calculated as one uncharged molecule in vacuum, in its lowest form found, whatever its form in a real solid, liquid or vapour. Molecules are chosen to fill series, and some have never been made.", "series": ["Loss of PMe3 from MCl3(PMe3) as a neutral molecule, in the gas", "Loss of L from LaCl3L as a neutral molecule, in the gas"], "method": {"program": "The DFT code, in Gaussian basis sets, with all electrons and scalar relativity (X2C).", "structures": "Shapes, conformers and spins were searched with the learned potential OrbMol-v2. The lowest few of each spin were then relaxed in PBE0-D3(BJ), which also gave the harmonic vibrations. That used x2c-TZVPPall on C and H, and the energies' basis on other atoms.", "energies": "Single points on those structures, each with a search for lower electronic states, in x2c-TZVPPall (quadruple zeta from K on) with added diffuse functions, and with no counterpoise correction. Open shells are unrestricted, and so is a singlet where that lowers it. Each species has the spin that is lowest in ωB97M-V, which is the main method. ωB97M(2) is a double hybrid.", "CCSD(T)": "On restricted Hartree–Fock orbitals, in x2c-TZVPPall, plus MP2's change on going to x2c-QZVPPall with added diffuse functions. Hf to Hg instead have cc-pwCVTZ-PP and cc-pwCVQZ-PP, with core potentials. The valence is correlated, with any shells just under it, and the rest is frozen. It isn't extrapolated to a complete basis.", "thermal_terms": "An ideal gas at 1 bar, of rigid rotors with PBE0-D3(BJ)'s unscaled harmonic vibrations. The entropy of modes under about 100 cm⁻¹ is damped by Grimme's formula. Only one conformer counts, so entropies and free energies of floppy molecules are rough. All the methods share these terms, and the spin–orbit shift.", "charges_and_bond_orders": "Intrinsic charges and spin populations come from the DFT code's own form of intrinsic atomic orbitals, and bond orders are Wiberg–Mayer indices in similar orbitals.", "spin_orbit_coupling": "Its shift is that of self-consistent two-component PBE0, in a triple-zeta basis with spin–orbit core potentials on heavy atoms. A light degenerate radical has its first-order lowering instead, and a free F, Cl or Br atom has its hydride's shift plus that lowering (an atom's from the DFT code's built-in PBE atom)."}, "check_against_measurements": "This reaction counts as unchecked, as the check had too few cases like it. On 25 measured binding enthalpies of neutral ligands (mostly CO on transition metals, and amines and ethers on group 13), ωB97M-V is off by a mean of 13 kJ/mol (12%), and misses the marks that were set beforehand.", "check_of_the_search": "Of 139 random reactions that were searched again, with 2.5 times the effort and other random starts, 0 of 263 species and 2 of 32 saddles came out over 4 kJ/mol lower. The largest fall in a barrier was 41 kJ/mol (13%). The reaction enthalpies moved by a mean of 0.1 kJ/mol (0.04%). That leaves out 1 whose repeat hadn't ended.", "products_less_reactants": {"enthalpy_at_298_K_kJ_per_mol": {"ωB97M-V": 114.1, "PBE0-D3(BJ)": 123.0, "r²SCAN-D4": 115.0, "ωB97M(2)": 118.4, "CCSD(T)": 118.2}, "agreement": "The 5 values agree on its sign. They span 9 kJ/mol, or 8% of ωB97M-V's.", "its_parts_kJ_per_mol": {"ωB97M-V electronic energy": 121.0, "spin–orbit shift": 0.0, "PBE0-D3(BJ) zero-point energy": -4.5, "heating to 298 K": -2.4}, "PBE0-D3(BJ)_entropy_at_298_K_J_per_mol_K": 162, "ωB97M-V_Gibbs_energy_at_1_bar_kJ_per_mol": {"298 K": 66, "500 K": 30, "700 K": -6}, "D3(BJ)_dispersion's_part_of_PBE0's_value_kJ_per_mol": 22.4}, "the_broken_bond_in_PBE0-D3(BJ)": {"ligand": "PMe3", "distances_Å": {"La–P": 2.98}, "bond_order": 0.57, "relaxed_force_constant_N_per_m": 67, "ligand's_intrinsic_charge_e": 0.35, "ligand's_Bader_charge_e": 0.16, "electronic_energy_to_part_the_unrelaxed_fragments_kJ_per_mol": 142, "their_relaxation_afterwards_kJ_per_mol": {"the rest": -2, "the ligand": -10}}, "ceilings_on_the_rate": {"method": "A rough ceiling, as no path was searched: the equilibrium constant, times the rate at which the two products would rejoin if every collision of hard spheres 5 Å across did so, and at most kT/h. A barrier to rejoining, a change of spin or the need to line up makes the real rate lower, perhaps by powers of ten. It's the forward rate alone, in the high-pressure limit, so a small molecule at a reactor's pressure can be far slower, and a surface far faster. The rates aren't checked against measurements, and an error of 10 kJ/mol changes one 8-fold at 300 °C. The methods share their entropies, whose error can be tenfold too, and isn't in the spread.", "200 °C": {"log10_of_the_rate_per_s": {"ωB97M-V": 5.9, "PBE0-D3(BJ)": 4.9, "r²SCAN-D4": 5.8, "ωB97M(2)": 5.4, "CCSD(T)": 5.4}, "spread_across_methods_in_powers_of_ten": 1.0, "in_ωB97M-V": {"set_by": "the products' parting", "ΔH_kJ_per_mol": 111, "log10_of_the_prefactor_of_exp(−ΔH/RT)_per_s": 18.2}}, "300 °C": {"log10_of_the_rate_per_s": {"ωB97M-V": 8.1, "PBE0-D3(BJ)": 7.3, "r²SCAN-D4": 8.0, "ωB97M(2)": 7.7, "CCSD(T)": 7.7}, "spread_across_methods_in_powers_of_ten": 0.8, "in_ωB97M-V": {"set_by": "the products' parting", "ΔH_kJ_per_mol": 110, "log10_of_the_prefactor_of_exp(−ΔH/RT)_per_s": 18.1}}, "400 °C": {"log10_of_the_rate_per_s": {"ωB97M-V": 9.7, "PBE0-D3(BJ)": 9.0, "r²SCAN-D4": 9.6, "ωB97M(2)": 9.4, "CCSD(T)": 9.4}, "spread_across_methods_in_powers_of_ten": 0.7, "in_ωB97M-V": {"set_by": "the products' parting", "ΔH_kJ_per_mol": 108, "log10_of_the_prefactor_of_exp(−ΔH/RT)_per_s": 18.1}}}, "species": [{"species": "LaCl3(PMe3)", "name": "trichloro(trimethylphosphine)lanthanum", "formula": "C3H9Cl3LaP", "spin": "singlet", "starts_relaxed": {"by the learned potential": 32, "by DFT, until clearly higher": 2}, "in_PBE0-D3(BJ)": {"bonds_to_the_centre": [{"ligand": "Cl", "count": 3, "distances_Å": {"La–Cl": 2.609}, "bond_order": 0.93, "relaxed_force_constant_N_per_m": 139, "ligand's_intrinsic_charge_e": -0.45}, {"ligand": "PMe3", "count": 1, "distances_Å": {"La–P": 2.98}, "bond_order": 0.57, "relaxed_force_constant_N_per_m": 67, "ligand's_intrinsic_charge_e": 0.35}], "angles_degrees": {"Cl–La–Cl": [119], "Cl–La–P": [84]}, "centre's_charge_e": {"intrinsic": 1.0, "Bader": 2.03}, "dipole_moment_D": 2.59, "highest_filled_level_eV": -7.76, "orbital_gap_eV": 6.57, "zero_point_energy_kJ_per_mol": 306.6, "entropy_at_298_K_J_per_mol_K": 511, "strongest_harmonic_infrared_bands_[cm⁻¹,km/mol]": [[304, 231], [968, 48], [979, 88], [1311, 26], [1458, 21]], "atoms_Å": "La 0.000 0.000 0.000; Cl 0.714 2.494 0.281; Cl -0.501 -0.909 -2.394; Cl 0.577 -1.697 1.897; C 4.047 0.070 0.489; P 2.845 -0.389 -0.795; C 3.356 0.571 -2.252; C 3.272 -2.105 -1.216; H 3.859 -0.528 1.381; H 3.910 1.121 0.744; H 5.073 -0.093 0.150; H 3.206 1.631 -2.048; H 2.728 0.292 -3.099; H 4.404 0.391 -2.500; H 4.323 -2.196 -1.498; H 2.643 -2.434 -2.044; H 3.069 -2.743 -0.355"}}, {"species": "LaCl3", "name": "lanthanum trichloride", "formula": "Cl3La", "spin": "singlet", "starts_relaxed": {"by the learned potential": 16, "by DFT, until clearly higher": 3}, "in_PBE0-D3(BJ)": {"bonds_to_the_centre": [{"ligand": "Cl", "count": 3, "distances_Å": {"La–Cl": 2.573}, "bond_order": 1.01, "relaxed_force_constant_N_per_m": 160, "ligand's_intrinsic_charge_e": -0.4}], "angles_degrees": {"Cl–La–Cl": [119]}, "centre's_charge_e": {"intrinsic": 1.2, "Bader": 2.11}, "dipole_moment_D": 1.69, "highest_filled_level_eV": -8.9, "orbital_gap_eV": 6.33, "zero_point_energy_kJ_per_mol": 6.7, "entropy_at_298_K_J_per_mol_K": 358, "strongest_harmonic_infrared_bands_[cm⁻¹,km/mol]": [[311, 1], [326, 297]], "atoms_Å": "La 0.000 0.000 0.000; Cl 1.425 -1.490 -1.539; Cl 0.240 2.557 -0.159; Cl -1.061 -1.029 2.106"}}, {"species": "PMe3", "name": "trimethylphosphine", "formula": "C3H9P", "smiles": "CP(C)C", "spin": "singlet"}], "run_times": ["search over shapes, conformers and spins, with the learned potential OrbMol-v2, 3 runs (4 to 17 atoms): 17 to 77 s each on 4 vCPUs (AMD EPYC).", "PBE0-D3(BJ) relaxations and vibrations, in the DFT code (17 atoms): 363 s on 8 vCPUs (AMD EPYC).", "single points in four functionals, with PBE0's charges and bond orders, in the DFT code (17 atoms): 171 s on 8 vCPUs (AMD EPYC).", "PBE0-D3(BJ) relaxations and vibrations, in the DFT code, 2 runs (4 to 13 atoms): 23 to 248 s each on 4 vCPUs (AMD EPYC).", "single points in four functionals, with PBE0's charges and bond orders, in the DFT code, 2 runs (4 to 13 atoms): 56 to 87 s each on 4 vCPUs (AMD EPYC, Intel Xeon).", "PBE0 single points without and with spin–orbit coupling, in the DFT code (17 atoms): 25 s on 8 vCPUs (AMD EPYC).", "CCSD(T) in a triple-zeta basis, and MP2 in a quadruple-zeta one, in the DFT code (17 atoms): 406 s on 32 vCPUs (AMD EPYC).", "PBE0 single points without and with spin–orbit coupling, in the DFT code, 2 runs (4 to 13 atoms): 5 to 11 s each on 4 vCPUs (AMD EPYC).", "CCSD(T) in a triple-zeta basis, and MP2 in a quadruple-zeta one, in the DFT code (4 atoms): 38 s on 8 vCPUs (AMD EPYC).", "CCSD(T) in a triple-zeta basis, and MP2 in a quadruple-zeta one, in the DFT code (13 atoms): 18 s on 16 vCPUs (AMD EPYC).", "PBE0-D3(BJ) single points of the two unrelaxed fragments, in the DFT code (4 atoms): 11 s on 8 vCPUs (AMD EPYC)."]}